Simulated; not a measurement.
{"formula": "Mn2N", "space_group": "P4_2/mnm", "property": "optical response and colour of a metal", "method": {"name": "r²SCAN", "program": "dft", "known_error": "In our tests on 21 metals, its reflectance near 633 nm missed the measured one by 4 percentage points in the median, but by 19 to 28 in copper, TiN and AuAl₂, and in an earlier test by 38 in VN."}, "notes": ["The spectrum is that of independent particles, without local fields or spin–orbit coupling. The free electrons' damping isn't calculated, but taken as 0.1 eV. The transitions between bands are smeared by 0.1 eV, and their lifetimes, which would smooth peaks and dips, are left out.", "A reflectance is a flat surface's at normal incidence, and the colour is that of its mirror reflection in daylight. They and ε are means over polarisations. The film is free-standing and has that mean ε, and the sunlight is AM1.5G. The sphere is far smaller than the wavelength, and a value for a range is a mean over photon energy.", "These are the figures of the magnetic order that is given, and can change much with that order. The plasma energy and colour can be far off if the moments are false.", "The lowest plasmon is taken as the first energy at which ε₁ rises through zero with an ε₂ under 2, or under 5 if that zero is sharp. The strongest peak of energy loss can lie far higher. Over 8 eV ε₁ often grazes zero, so the plasmon can be many eV wide, and another zero could have counted. Its energy hasn't been tested against measurement.", "The remaining notes are on the crystal's structure and ground state.", "r²SCAN can give a metal moments that are too large, or that the real one lacks, and can choose the wrong order.", "r²SCAN's large moments on Mn made several metals' volumes over 5% too large in our tests."], "values": {"unscreened_plasma_energy_of_free_electrons_eV": 2.23, "least_unscreened_plasma_energy_over_polarisations_eV": 1.86, "polarisation_of_plasmon_and_onset": "across c", "lowest_plasmon_eV": 10.25, "interband_onset_eV": null, "reflectance_percent": {"450 nm": 42, "550 nm": 46, "633 nm": 47, "650 nm": 48}, "permittivity_at_633_nm": {"ε1": 6.6, "ε2": 18}, "interband_ε2": {"0.5 eV": 8.8, "0.75 eV": 9.1, "1 eV": 17, "1.25 eV": 21, "1.5 eV": 17, "2 eV": 18, "3 eV": 11, "5 eV": 7.2}, "colour_CIELAB": {"L*": 74, "a*": 1, "b*": 4, "C*": 5}, "sunlight_absorbed_by_an_opaque_piece_percent": 54, "daylight_through_a_10_nm_film_percent": 29, "width_of_hyperbolic_range_eV": 0.0, "absorption_of_a_small_sphere_in_water_um2_per_um3": {"400 to 700 nm": 16, "700 to 1350 nm": 4.5}, "mean_interband_ε2_from_800_to_2500_nm": 15}, "structure": {"cell": {"a": 4.81, "c": 2.951}, "sites": [["Mn", "4f", 0.2972, 0.2972, 0], ["N", "2a", 0, 0, 0]], "relaxed_in": "r²SCAN", "starting_structure": "a calculated one from the Alexandria database"}, "ground_state": {"method": "r²SCAN", "program": "dft", "energy_above_hull_meV_per_atom": 5, "magnetic_order": "antiferromagnetic"}, "notes_on_the_results": {"notes": ["The free electrons' plasma energy is 2.23 eV (2.4 across c and 1.9 along c). The plasmon is given for light polarised across c, where the crystal conducts best. That polarisation's ε₁ first rises through zero at 0.53 eV, but with an ε₂ of 10 that is too damped to count as a plasmon. The lowest zero that is sharp, or has little loss, is the plasmon at 10.25 eV.", "Up to 8 eV, the mean ε₂ of the transitions between bands has local peaks of 22 at 1.2 eV and 6.2 at 6.8 eV. For light polarised across c, the ε₂ of the transitions between bands is already over 1 at 0.3 eV, the lowest energy that is looked at, so no onset is given. A clear window, in which it stays under 1 just above the plasmon, is looked for only where the plasmon lies under 5 eV.", "At 633 nm, depending on the polarisation, it reflects 48% across c and 46% along c, a contrast of 2 points.", "The absorption of a small sphere of it in water has no strong, clear peak between 0.5 and 5 eV, but rises to 56 μm² per μm³ by 5 eV. The sphere's plasmon needs ε₁ near −3.5 and a small ε₂.", "From 5.02 eV to 5.46 eV, ε₁ is negative for one polarisation and positive for another, and that is the widest of several such stretches. But to count as hyperbolic it has to be larger in size than ε₂ in both, and no such range is 0.05 eV wide. Within that stretch it comes nearest at 5.36 eV, where ε is 0.92 + 6.7i across c and −1.0 + 7.1i along c.", "The remaining notes are on the crystal's structure and ground state.", "The crystal's relaxation began in space group Pnnm with 6 atoms in the primitive cell, and ended within 0.03 Å of the higher symmetry of space group P4_2/mnm."]}, "run_times": {"this_property": ["r²SCAN single point with independent-particle optics (12 atoms, 720 k-points, 85 empty bands, spin-polarised): 2.5 h on 16 vCPUs (AMD EPYC)."]}}